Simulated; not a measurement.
{"property": "core-level binding energies and their shifts (XPS)", "surface": "bare wurtzite ZnO(10-10)", "species": "What this step leaves on the surface.", "step": "Dissociative adsorption, on bare wurtzite ZnO(10-10): Si₂Cl₆ dissociates at its bond to SiCl₃", "equation": "Si₂Cl₆ → SiCl₃* + SiCl₃*", "notation": "A star marks what is bound to the surface. SiCl₃ is trichlorosilyl.", "molecules": ["Si₂Cl₆, hexachlorodisilane (HCDS)"], "structure_from": "r²SCAN+rVV10 in our DFT code relaxed it, after a search with a learned potential. In that functional the step's energy is -2.98 eV, where a negative one is downhill. That doesn't show that the step occurs, and the product may have lower forms.", "series": ["Core levels after a step on several surfaces: Si₂Cl₆ dissociates at its bond to SiCl₃, changing the surface"], "slab": "The slab was cut from the bulk crystal, with 4 bilayers, of which the lowest 2 are held. Its back is bare and relaxed. Here its cell has 64 Zn, 64 O, 2 Si and 6 Cl in all, on 1.34 nm², which makes 0.75 of the added species per nm².", "definition": "A binding energy is the energy that takes one electron out of that atom's core shell, with the other electrons relaxed and the nuclei held, as in the main line of an X-ray photoelectron spectrum (XPS). It counts from the clean face's vacuum level, with the substrate's own lines held where they are on the clean face, as spectra are aligned in practice. A measured spectrum counts from the sample's Fermi level, and so lies several eV lower, so it's the distances between the lines here, the substrate's included, that compare with one. A shift is this line less the other, so that a positive one is a higher binding energy. Its initial-state part is the change in the depth of the shell's Kohn–Sham level without a hole, and its final-state part is the rest, which is negative where the hole is better screened. Satellites, multiplets and vibrations are left out.", "method": "Plane-wave PAW DFT in VASP 6.6.1, in r²SCAN, HSE06 and PBEsol, all on that one structure, with a cutoff of 450 eV, real-space projectors, Gaussian smearing of 0.05 eV, the Γ point, and the Coulomb kernel cut off across the vacuum. The PAW files are Zn, O, Si_GW and Cl_GW. Each energy is the difference of two self-consistent total energies, with and without the hole (ΔSCF). The hole is spherical and has no spin, and the rest of the core is frozen. The runs have no spin. The electron leaves the slab. Our own classical correction turns the thin slab, with a hole in every cell, into a thick solid with one hole. It treats the hole as a charge in a layered dielectric (after Komsa and Pasquarello, Phys. Rev. Lett. 110, 095505, 2013), whose permittivity is the slab's own answer to a field in r²SCAN. With a hole the bands' fillings are held, with few or no empty bands, so VASP's warnings of too few bands and of their order are expected. The energy is minimised until a step gains under 3 meV, or for at most 16 steps (twice, if those still gain over 30), in PBEsol from the ground state's orbitals, and then in each other functional from the last one's. That aims at the state which grows out of the ground state, though where the hole pulls an empty level down, electrons can drift into it. Charges are Bader's, from critic2, and count the hole's own. They're only a rough guide to a shift, since a hole makes its atom's basin swell, and the border between two atoms of one element moves easily. So a species' gain of Bader electrons overstates what the hole draws from the slab, most of all where its atom is bonded to the surface. A bond here is a distance within about 0.4 Å of the sum of two covalent radii.", "scale": "The calculation gives only differences, so each functional is made to match one measured line of each element, which no shift depends on: Si 2p3/2 at 107.1 eV in SiH4 gas (our estimate from the 107.3 eV that Ozaki et al., 2016 give for Si 2p, which we take for the doublet's centre); Cl 2p3/2 at 207.39 eV in HCl gas (as given by Beach, 1985); Zn 2p3/2 at 1021.8 eV from the Fermi level in zinc (as given by the X-Ray Data Booklet), with HSE06 made to match r²SCAN on ZnMe2 gas instead; O 1s at 539.9 eV in H2O gas (as given by Ozaki et al., 2016). ", "known_errors": "Our lab check was on OH, water and small molecules on oxides, half of them on TiO₂. r²SCAN missed 14 measured shifts between two lines of one element in one sample by 0.30 eV on average, or 11% of their mean size (HSE06 by 0.31 eV and PBEsol by 0.29 eV), and by 1.1 at most, and had the right sign in 14 of the 14 of 0.2 eV or more. It missed 4 distances between lines of unlike elements by 0.34 eV on average, or 0.16% (HSE06 by 0.26 eV and PBEsol by 0.53 eV), and by 0.5 at most. That met our own marks. It had no case like this one, with such a species on this sort of substrate, so these values' errors may be larger. The scale of Zn is set in a metallic crystal, and carries over to other materials less well. On such scales r²SCAN's binding energies of gases were off from measurements by -0.1 to +0.1 eV for Sn, -1.2 to -0.3 eV for Ti, -1.1 to -0.3 eV for Cr, +0.3 to +0.4 eV for Fe and +0.2 to +0.9 eV for Co (at most 0.3%), and no other element was tested. A distance between such a line and another element's has that error too, and shifts between like compounds should be surer. On the molecules by which we chose the PAW files, r²SCAN's shifts differed on average from those of all-electron PySCF, whose whole core relaxes, by 0.18 eV for Si (7%; 6 molecules; 0.11 eV in the final-state part alone), 0.09 eV for Cl (3%; 7 molecules; 0.03 eV in the final-state part alone), 0.14 eV for Zn (6%; 3 molecules; 0.29 eV in the final-state part alone) and 0.03 eV for O (2%; 8 molecules; 0.05 eV in the final-state part alone). In tests on a few insulators and semiconductors, a line moved by 0.03 eV on average and 0.16 at most with the holes twice as far apart, at the same coverage (21 holes, in PBEsol); by 0.03 eV on average and 0.10 at most with a thicker slab (9 holes, in PBEsol); by 0.01 eV on average and 0.08 at most with a finer k-mesh (15 holes, in PBEsol); by 0.03 eV on average and 0.13 at most with a cutoff of 600 eV and exact projectors (9 holes, in r²SCAN). Between our thin slabs of one compound, the distance of the substrate's own lines from each other varies by up to about 0.4 eV (0.7 in SrTiO₃). No shift of a surface species from a free molecule was checked against measurements, and such a one also has the error of the face's vacuum level. The lines are for this coverage, and include the field of the species in the other cells. In three PBEsol tests outside metals, a quarter of the coverage moved a line by 0.14 to 0.37 eV, or 14 to 27% of the species' change to the vacuum level. A line also depends on its structure: bonds 0.02 Å shorter moved one molecule's Hf 4f by 0.22 eV.", "substrate": {"about": "Its own lines are of a hole on one atom near the clean slab's middle, which is only 5 Å under its outermost atoms, moved by their initial-state shifts to the mean of that element's atoms there.", "binding_energy_eV": {"Zn 2p3/2": {"r²SCAN": 1026.1, "HSE06": 1026.16, "PBEsol": 1026.03}, "O 1s": {"r²SCAN": 535.47, "HSE06": 535.37, "PBEsol": 535.62}}, "electronic_permittivity_in_the_slab's_middle_in_r²SCAN": 4.6, "change_of_the_vacuum_level_from_the_clean_face's_in_r²SCAN_eV": 0.23}, "lines": [{"line": "Si 2p3/2", "atom": "Si1", "which_is": "Si in Cl3Si, bonded to 3 Cl, and to O of the surface", "atoms_like_it_with_itself": 1, "bond_lengths_ang": {"Cl": [2.02, 2.02, 2.1], "surface O": [1.59]}, "height_over_the_clean_face's_outermost_heavy_atom_ang": 1.8, "binding_energy_eV": {"r²SCAN": 108.67, "HSE06": 108.77, "PBEsol": 108.4}, "shifts": [{"from": "free Si2Cl6's Si bonded to 3 Cl and Si", "eV": {"r²SCAN": -0.51, "HSE06": -0.53, "PBEsol": -0.66}, "initial-state_part_in_r²SCAN_eV": 0.25, "final-state_part_in_r²SCAN_eV": -0.76}], "in_r²SCAN": {"bader_charge_without_and_with_the_hole_e": [2.98, 2.62], "species'_gain_of_bader_electrons_with_the_hole": 0.31, "correction_for_the_hole's_images_already_included_eV": 2.73}}, {"line": "Cl 2p3/2", "atom": "Cl2", "which_is": "Cl in Cl3Si, bonded to Si, and to Zn of the surface", "atoms_like_it_with_itself": 1, "bond_lengths_ang": {"Si": [2.17], "surface Zn": [2.42]}, "height_over_the_clean_face's_outermost_heavy_atom_ang": 2.2, "binding_energy_eV": {"r²SCAN": 204.86, "HSE06": 204.83, "PBEsol": 204.82}, "shifts": [{"from": "free Si2Cl6's Cl bonded to Si", "eV": {"r²SCAN": -1.59, "HSE06": -1.63, "PBEsol": -1.61}, "initial-state_part_in_r²SCAN_eV": -0.12, "final-state_part_in_r²SCAN_eV": -1.47}], "in_r²SCAN": {"bader_charge_without_and_with_the_hole_e": [-0.7, -0.02], "species'_gain_of_bader_electrons_with_the_hole": 0.27, "correction_for_the_hole's_images_already_included_eV": 2.74}}, {"line": "Cl 2p3/2", "atom": "Cl3", "which_is": "Cl in Cl3Si, bonded to Si, and to Zn of the surface", "atoms_like_it_with_itself": 1, "bond_lengths_ang": {"Si": [2.1], "surface Zn": [2.56]}, "height_over_the_clean_face's_outermost_heavy_atom_ang": 2.0, "binding_energy_eV": {"r²SCAN": 205.75, "HSE06": 205.77, "PBEsol": 205.63}, "shifts": [{"from": "free Si2Cl6's Cl bonded to Si", "eV": {"r²SCAN": -0.71, "HSE06": -0.69, "PBEsol": -0.79}, "initial-state_part_in_r²SCAN_eV": 0.54, "final-state_part_in_r²SCAN_eV": -1.25}], "in_r²SCAN": {"bader_charge_without_and_with_the_hole_e": [-0.72, -0.01], "species'_gain_of_bader_electrons_with_the_hole": 0.18, "correction_for_the_hole's_images_already_included_eV": 2.71}}, {"line": "Si 2p3/2", "atom": "Si4", "which_is": "Si in Cl3Si, bonded to 3 Cl, and to Zn of the surface", "atoms_like_it_with_itself": 1, "bond_lengths_ang": {"Cl": [2.06, 2.07, 2.17], "surface Zn": [2.39]}, "height_over_the_clean_face's_outermost_heavy_atom_ang": 2.4, "binding_energy_eV": {"r²SCAN": 107.37, "HSE06": 107.46, "PBEsol": 107.27}, "shifts": [{"from": "free Si2Cl6's Si bonded to 3 Cl and Si", "eV": {"r²SCAN": -1.81, "HSE06": -1.84, "PBEsol": -1.78}, "initial-state_part_in_r²SCAN_eV": -0.63, "final-state_part_in_r²SCAN_eV": -1.18}], "in_r²SCAN": {"bader_charge_without_and_with_the_hole_e": [1.88, 1.43], "species'_gain_of_bader_electrons_with_the_hole": 0.43, "correction_for_the_hole's_images_already_included_eV": 2.78}}, {"line": "Cl 2p3/2", "atom": "Cl5", "which_is": "Cl in Cl3Si, bonded to Si", "atoms_like_it_with_itself": 2, "bond_lengths_ang": {"Si": [2.07]}, "height_over_the_clean_face's_outermost_heavy_atom_ang": 2.7, "binding_energy_eV": {"r²SCAN": 204.56, "HSE06": 204.52, "PBEsol": 204.51}, "shifts": [{"from": "free Si2Cl6's Cl bonded to Si", "eV": {"r²SCAN": -1.9, "HSE06": -1.94, "PBEsol": -1.91}, "initial-state_part_in_r²SCAN_eV": -0.73, "final-state_part_in_r²SCAN_eV": -1.17}], "in_r²SCAN": {"bader_charge_without_and_with_the_hole_e": [-0.74, 0.0], "species'_gain_of_bader_electrons_with_the_hole": 0.25, "correction_for_the_hole's_images_already_included_eV": 2.83}}, {"line": "Cl 2p3/2", "atom": "Cl6", "which_is": "Cl in Cl3Si, bonded to Si", "atoms_like_it_with_itself": 2, "bond_lengths_ang": {"Si": [2.02]}, "height_over_the_clean_face's_outermost_heavy_atom_ang": 2.7, "binding_energy_eV": {"r²SCAN": 205.47, "HSE06": 205.47, "PBEsol": 205.39}, "shifts": [{"from": "free Si2Cl6's Cl bonded to Si", "eV": {"r²SCAN": -0.99, "HSE06": -0.99, "PBEsol": -1.04}, "initial-state_part_in_r²SCAN_eV": -0.05, "final-state_part_in_r²SCAN_eV": -0.94}], "in_r²SCAN": {"bader_charge_without_and_with_the_hole_e": [-0.73, 0.02], "species'_gain_of_bader_electrons_with_the_hole": 0.16, "range_of_the_like_atoms'_initial-state_shifts_from_this_one_eV": [0.0, 0.06], "correction_for_the_hole's_images_already_included_eV": 2.8}}, {"line": "Zn 2p3/2", "atom": "Zn7", "which_is": "surface Zn bonded to 3 O, and to Cl of the species", "atoms_like_it_with_itself": 1, "bond_lengths_ang": {"O": [1.88, 1.95, 1.98], "species Cl": [2.42]}, "height_over_the_clean_face's_outermost_heavy_atom_ang": -0.1, "binding_energy_eV": {"r²SCAN": 1026.38, "HSE06": 1026.42, "PBEsol": 1026.31}, "shifts": [{"from": "the substrate's own line", "eV": {"r²SCAN": 0.28, "HSE06": 0.26, "PBEsol": 0.28}, "initial-state_part_in_r²SCAN_eV": 0.25, "final-state_part_in_r²SCAN_eV": 0.03}], "in_r²SCAN": {"bader_charge_without_and_with_the_hole_e": [1.25, 1.83], "correction_for_the_hole's_images_already_included_eV": 2.52}}, {"line": "Zn 2p3/2", "atom": "Zn8", "which_is": "surface Zn bonded to 3 O, and to Cl of the species", "atoms_like_it_with_itself": 1, "bond_lengths_ang": {"O": [1.88, 1.94, 1.96], "species Cl": [2.56]}, "height_over_the_clean_face's_outermost_heavy_atom_ang": -0.2, "binding_energy_eV": {"r²SCAN": 1026.94, "HSE06": 1027.03, "PBEsol": 1026.81}, "shifts": [{"from": "the substrate's own line", "eV": {"r²SCAN": 0.84, "HSE06": 0.87, "PBEsol": 0.78}, "initial-state_part_in_r²SCAN_eV": 0.82, "final-state_part_in_r²SCAN_eV": 0.02}], "in_r²SCAN": {"bader_charge_without_and_with_the_hole_e": [1.26, 1.82], "correction_for_the_hole's_images_already_included_eV": 2.51}}, {"line": "O 1s", "atom": "O9", "which_is": "surface O bonded to 2 Zn, and to Si of the species", "atoms_like_it_with_itself": 1, "bond_lengths_ang": {"Zn": [2.03, 2.03], "species Si": [1.59]}, "height_over_the_clean_face's_outermost_heavy_atom_ang": 0.2, "binding_energy_eV": {"r²SCAN": 536.8, "HSE06": 536.76, "PBEsol": 536.81}, "shifts": [{"from": "the substrate's own line", "eV": {"r²SCAN": 1.33, "HSE06": 1.39, "PBEsol": 1.2}, "initial-state_part_in_r²SCAN_eV": 0.64, "final-state_part_in_r²SCAN_eV": 0.69}], "in_r²SCAN": {"bader_charge_without_and_with_the_hole_e": [-1.49, -0.89], "correction_for_the_hole's_images_already_included_eV": 2.59}}, {"line": "Zn 2p3/2", "atom": "Zn10", "which_is": "surface Zn bonded to 3 O, and to Si of the species", "atoms_like_it_with_itself": 1, "bond_lengths_ang": {"O": [1.98, 2.0, 2.17], "species Si": [2.39]}, "height_over_the_clean_face's_outermost_heavy_atom_ang": 0.3, "binding_energy_eV": {"r²SCAN": 1026.91, "HSE06": 1026.95, "PBEsol": 1026.8}, "shifts": [{"from": "the substrate's own line", "eV": {"r²SCAN": 0.8, "HSE06": 0.79, "PBEsol": 0.77}, "initial-state_part_in_r²SCAN_eV": 1.14, "final-state_part_in_r²SCAN_eV": -0.34}], "in_r²SCAN": {"bader_charge_without_and_with_the_hole_e": [0.98, 1.44], "correction_for_the_hole's_images_already_included_eV": 2.59}}, {"line": "O 1s", "atom": "O11", "which_is": "surface O bonded to 4 Zn", "atoms_like_it_with_itself": 1, "bond_lengths_ang": {"Zn": [1.88, 1.95, 1.96, 2.17]}, "height_over_the_clean_face's_outermost_heavy_atom_ang": -0.2, "binding_energy_eV": {"r²SCAN": 534.89, "HSE06": 534.78, "PBEsol": 535.08}, "shifts": [{"from": "the substrate's own line", "eV": {"r²SCAN": -0.58, "HSE06": -0.59, "PBEsol": -0.53}, "initial-state_part_in_r²SCAN_eV": -0.61, "final-state_part_in_r²SCAN_eV": 0.03}], "in_r²SCAN": {"bader_charge_without_and_with_the_hole_e": [-1.26, -0.8], "correction_for_the_hole's_images_already_included_eV": 2.5}}], "agreement_of_the_functionals": {"shifts_whose_sign_they_agree_on": 11, "shifts_whose_sign_they_disagree_on": 0, "their_mean_span": "0.07 eV, or 7% of the shifts' mean size"}, "clean_face's_top_atoms'_binding_energies_in_r²SCAN_eV": ["O bonded to 3 Zn, 0.0 Å deep: 534.74", "Zn bonded to 3 O, 0.3 Å deep: 1026.92", "Zn bonded to 4 O, 0.8 Å deep: 1025.75", "O bonded to 4 Zn, 1.0 Å deep: 535.83"], "structure": {"about": "In Å, with z along the outward normal. The atoms with lines are numbered, and the rest of the species and the slab's nearest atoms follow.", "cell_ang": [[12.903, 0.0, 0.0], [0.0, 10.392, 0.0], [0.0, 0.0, 24.0]], "atoms": ["Si1 0.00 0.00 0.00", "Cl2 3.43 7.10 0.44", "Cl3 -0.70 1.96 0.25", "Si4 1.37 6.45 0.65", "Cl5 1.60 4.42 0.98", "Cl6 1.76 -0.03 0.98", "Zn7 3.41 7.91 -1.84", "Zn8 0.19 2.90 -1.96", "O9 0.16 -0.33 -1.55", "Zn10 0.29 6.89 -1.44", "O11 0.22 4.79 -1.97", "Cl 0.90 7.17 2.52", "Cl -1.37 -1.16 0.93", "O 3.41 9.79 -1.81", "O 1.75 2.00 -2.68", "Zn -1.52 5.21 -2.74", "O 1.83 7.18 -2.69", "Zn 1.96 5.19 -2.77", "O -1.36 2.05 -2.80", "O 5.04 7.19 -2.70", "O -1.29 7.20 -2.58", "Zn 1.85 0.02 -2.63", "Zn -1.45 0.09 -2.71", "Zn 5.05 10.36 -2.59", "O -1.41 4.60 -4.62", "Zn 1.82 7.82 -4.54", "O 1.85 4.54 -4.63", "Zn 1.82 2.59 -4.62", "O -2.99 -0.54 -1.80", "Zn -1.39 2.65 -4.69", "Zn 5.04 7.81 -4.60", "Zn -3.01 2.76 -2.12", "Zn 5.07 5.23 -2.58", "O -3.00 4.58 -1.76", "Zn 3.43 2.72 -2.09", "O 3.46 4.55 -1.82", "Zn 6.68 7.96 -2.10"]}, "run_times": ["the ground state of a slab in VASP, in PBEsol and then r²SCAN and then HSE06, with its answer to a field (136 atoms): 5,611 s on 16 vCPUs (Intel Xeon).", "a core hole of a slab in VASP, in PBEsol and then r²SCAN and then HSE06, 11 runs (136 atoms): 1,921 to 5,986 s each on 16 vCPUs (AMD EPYC, Intel Xeon)."]}